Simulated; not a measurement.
{"formula": "C32H30CoN2O10", "space_group": "P-1", "property": "orbital make-up of the electronic states", "method": {"name": "r²SCAN+rVV10, with Löwdin's projections of the states", "program": "our DFT code", "known_error": "In our tests on 61 crystals, our DFT code and VASP agreed within 0.05 eV on a centre and 1 point on a share nine times in ten, but another choice of orbitals often changes a share by 10 to 60% of itself, and typically moves a centre by 0.1 eV, or by 0.3 for an early metal's d and 0.7 for a metal's p."}, "notes": ["Our DFT code projects the states on free atoms' orbitals, made orthogonal by Löwdin's method, and our own script averages over energy, so counts and shares are approximate.", "A shell's centre is the mean energy of the middle 80% of its filled states, over all its element's atoms, and its marks are the means around their 10% and 90% points. Its count includes its share of the bonds, so a formally empty shell has one too.", "What a shell has below the lowest energy that is counted, as in the 2s bands of N, O and F, is left out, so its count can be short.", "Energies are from the valence-band top, and states are counted down to −12 eV. A shell may have gaps between its marks, so its centre is a mean and needn't be a level. Weight in a distant band can pull a mark far out, and the centre too.", "The shares of the highest filled and the lowest empty state are means over any states that are degenerate with them. Those within 0.3 eV can differ, since a flatter band nearby can outweigh that state.", "The rest of the states lies in shells that aren't named, such as most elements' outer s, or in no orbital, as between the atoms. Most metals' empty p shells aren't projected on, so their neighbours' counts and shares take in part of that weight.", "The remaining notes are on the crystal's structure and ground state.", "Without a U, the gap in r²SCAN+rVV10 of a compound with moments on an open d shell can be several times too narrow.", "r²SCAN+rVV10 can choose the wrong magnetic order, or give one to a crystal that really has none."], "caution": "The crystal's structure or ground state is in some doubt; see the notes after the results.", "values": {"filled_shells": {"N 2p": {"electrons_per_atom": 3.4, "centre_eV": -5.08, "lower_mark_eV": -9.2, "upper_mark_eV": -2.4}, "H 1s": {"electrons_per_atom": 0.6, "centre_eV": -6.63, "lower_mark_eV": -10.0, "upper_mark_eV": -3.9}, "Co 3d": {"electrons_per_atom": 7.2, "centre_eV": -1.79, "lower_mark_eV": -4.9, "upper_mark_eV": -0.1}, "C 2p": {"electrons_per_atom": 2.6, "centre_eV": -5.85, "lower_mark_eV": -9.6, "upper_mark_eV": -2.4}, "O 2p": {"electrons_per_atom": 4.7, "centre_eV": -4.89, "lower_mark_eV": -8.9, "upper_mark_eV": -2.2}}, "shares_within_0.3_eV_of_the_valence_band_top_percent": {"Co 3d": 91, "O 2p": 4, "C 2p": 3, "the rest": 1}, "shares_within_0.3_eV_of_the_conduction_band_bottom_percent": {"Co 3d": 91, "C 2p": 4, "O 2p": 3, "the rest": 1}, "shares_of_the_highest_filled_state_percent": {"Co 3d": 88, "O 2p": 6, "C 2p": 4, "the rest": 1}, "shares_of_the_lowest_empty_state_percent": {"Co 3d": 90, "C 2p": 5, "O 2p": 3, "N 2p": 1, "the rest": 1}, "other_spins_edge_below_the_valence_band_top_eV": 0.54, "other_spins_edge_above_the_conduction_band_bottom_eV": 0.41, "top_and_bottom_have_opposite_spins": false}, "structure": {"cell": {"a": 5.332, "b": 10.142, "c": 13.512, "alpha": 94.15, "beta": 100.11, "gamma": 99.21}, "sites": [["N", "2i", 0.0265, 0.9715, 0.8412], ["H", "2i", 0.0555, 0.5132, 0.1623], ["H", "2i", 0.0617, 0.6572, 0.5907], ["H", "2i", 0.1167, 0.1498, 0.5172], ["H", "2i", 0.2171, 0.9168, 0.5073], ["H", "2i", 0.1687, 0.7311, 0.773], ["H", "2i", 0.2575, 0.4723, 0.5197], ["H", "2i", 0.2765, 0.2179, 0.007], ["H", "2i", 0.3459, 0.133, 0.1943], ["H", "2i", 0.3585, 0.165, 0.3793], ["H", "2i", 0.3268, 0.5643, 0.0371], ["H", "2i", 0.4051, 0.0702, 0.859], ["H", "2i", 0.4181, 0.0571, 0.6776], ["H", "2i", 0.5107, 0.7062, 0.1163], ["H", "2i", 0.5072, 0.1344, 0.0067], ["H", "2i", 0.5095, 0.3666, 0.1127], ["Co", "1a", 0, 0, 0], ["C", "2i", 0.0293, 0.9448, 0.6327], ["C", "2i", 0.0295, 0.9347, 0.5218], ["C", "2i", 0.1177, 0.7243, 0.05], ["C", "2i", 0.1806, 0.093, 0.2259], ["C", "2i", 0.1863, 0.1096, 0.3291], ["C", "2i", 0.196, 0.6095, 0.6396], ["C", "2i", 0.2358, 0.0221, 0.8044], ["C", "2i", 0.2436, 0.0127, 0.7024], ["C", "2i", 0.2473, 0.5759, 0.1844], ["C", "2i", 0.2598, 0.6528, 0.7429], ["C", "2i", 0.319, 0.6444, 0.0949], ["C", "2i", 0.3057, 0.5075, 0.5994], ["C", "2i", 0.381, 0.6586, 0.3538], ["C", "2i", 0.4457, 0.5003, 0.2332], ["C", "2i", 0.4399, 0.5984, 0.8078], ["C", "2i", 0.4834, 0.4532, 0.665], ["O", "2i", 0.1155, 0.3289, 0.9647], ["O", "2i", 0.2012, 0.842, 0.0286], ["O", "2i", 0.2286, 0.6754, 0.265], ["O", "2i", 0.3433, 0.1363, 0.0306], ["O", "2i", 0.3946, 0.7306, 0.4306]], "relaxed_in": "r²SCAN+rVV10", "starting_structure": "a measured one from the Crystallography Open Database"}, "ground_state": {"method": "r²SCAN+rVV10", "program": "our DFT code", "energy_above_hull_meV_per_atom": 169, "magnetic_order": "ferromagnetic", "kind_of_order_is_decided_in_this_method": false}, "notes_on_the_results": {"notes": ["The remaining notes are on the crystal's structure and ground state.", "Its volume ends 6% smaller than in the measured structure from which it began. The calculation leaves out thermal and zero-point expansion.", "The magnetic order is undecided, since the lowest states are too close to rank with confidence."]}, "run_times": {"this_property": ["Our DFT code, r²SCAN+rVV10 single point with density of states (75 atoms, 45 k-points, 330-point k-mesh for the density of states, spin-polarised): 8.6 min on 16 vCPUs (AMD EPYC)."]}}